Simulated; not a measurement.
{"formula": "SrNiRh", "space_group": "Imma", "property": "relaxed structure and formation energy", "method": {"name": "r²SCAN", "program": "dft", "known_error": "On magnetic metals in our tests, it missed measured formation enthalpies by 0.08 eV per atom and volumes by 2% on average. Its competing phases and elements may have used any of our builds. Put on one zero, their energies agreed within 0.13 meV per atom in nine of ten, but about one magnetic run in fifty ended in another state."}, "notes": ["A learned potential took the relaxation's first steps, and DFT finished it. No distortion of lower symmetry was looked for, except any that an order of spins or orbitals brings, so the crystal may be unstable against one.", "The hull is built from a list of measured and predicted phases of these elements, in the same method. Most of those were relaxed by a learned potential and then loosely by DFT, which in a few left the potential's cell as it was.", "In our tests the cohesive energies of 22 transition metals missed by 0.4 eV per atom on average, and a compound carries its elements' errors in proportion.", "The states at the Fermi level are averaged over about 0.1 eV.", "The formation energy is relative to fcc Sr (ferromagnetic in r²SCAN, unlike the real metal; the moments lower that metal by about 8 meV per Sr atom), ferromagnetic fcc Ni and fcc Rh.", "Our list of phases has no other structure of this formula, so none was compared."], "caution": "Some of these results are doubtful; see the notes after them.", "structure": {"cell": {"a": 5.223, "b": 5.474, "c": 7.465}, "sites": [["Sr", "4e", 0, 0.25, 0.6244], ["Ni", "4c", 0.25, 0.25, 0.25], ["Rh", "4a", 0, 0, 0]], "relaxed_in": "r²SCAN", "before_relaxation": {"source": "a calculated one from the Alexandria database", "space_group": "Imma", "cell": {"a": 5.314, "b": 5.494, "c": 7.539}, "sites": [["Sr", "4e", 0, 0.25, 0.6245], ["Ni", "4c", 0.25, 0.25, 0.25], ["Rh", "4a", 0, 0, 0]]}}, "values": {"formation_energy_eV_per_atom": -0.14, "energy_above_hull_meV_per_atom": 36, "cohesive_energy_eV_per_atom": 4.1, "band_gap_eV": 0.0, "states_at_fermi_level_per_eV_per_atom": 0.62, "unenhanced_sommerfeld_coefficient_mJ_per_K2_per_mol_of_atoms": 1.46, "density_g_per_cm3": 7.76, "volume_Å3_per_atom": 17.78, "magnetic_order": "antiferromagnetic", "kind_of_order_is_decided_in_this_method": false, "net_moment_μB_per_formula_unit": 0.0, "dimensions_of_bonding": 3, "is_polar": false, "nearest_neighbours_Å": {"Ni–Ni": 2.61, "Ni–Rh": 2.66, "Sr–Ni": 3.08}, "neighbours": {"Sr": "6 Ni (2 at 3.08 and 4 at 3.17 Å), 6 Rh (4 at 3.09 and 2 at 3.12 Å) and 4 Sr (2 at 3.21 and 2 at 3.31 Å)", "Ni": "2 Ni at 2.61 Å, 4 Rh at 2.66 Å and 6 Sr (2 at 3.08 and 4 at 3.17 Å) [icosahedron]", "Rh": "4 Ni at 2.66 Å, 2 Rh at 2.74 Å and 6 Sr (4 at 3.09 and 2 at 3.12 Å) [icosahedron]"}, "lowest_mixture_of_other_formulas": [{"formula": "Sr2NiRh", "space_group": "R3m", "share_of_atoms": 0.444, "formation_energy_eV_per_atom": -0.188, "structure_is_from": "Alexandria"}, {"formula": "SrRh2", "space_group": "Fd-3m", "share_of_atoms": 0.333, "formation_energy_eV_per_atom": -0.278, "structure_is_from": "the Materials Project"}, {"formula": "Ni", "share_of_atoms": 0.222}], "energy_above_that_mixture_meV_per_atom": 36}, "notes_on_the_results": {"notes": ["The relaxed crystal is itself among the listed phases, one from Alexandria.", "The magnetic order is undecided, since the lowest states are too close to rank with confidence. DFT often gives a metal weak moments that the real one lacks, so this one's may not be real."]}, "run_times": {"relaxation_and_ground_state": ["The learned potential PET-OMat, first guess at the structure, which DFT may not use (6 atoms): 10 s on 4 vCPUs (AMD EPYC).", "r²SCAN single point, 13 runs: from 7 s (6 atoms, 75 k-points, spin-polarised) to 32 s (12 atoms, 150 k-points, spin-polarised, light settings) on 4 vCPUs (AMD EPYC), summing to 4.0 min.", "r²SCAN single point, 3 runs (12 atoms, spin-polarised): from 14 s (192 k-points, light settings) to 24 s (400 k-points) on 16 vCPUs (AMD EPYC), summing to 54 s.", "r²SCAN relaxation, 2 runs (spin-polarised): 7 s (6 atoms, 7×7×7 k-mesh, 4 steps) and 29 s (12 atoms, 200 k-points, 5 steps) on 16 vCPUs (AMD EPYC).", "r²SCAN relaxation (6 atoms, 7×7×7 k-mesh, 4 steps): 15 s on 4 vCPUs (AMD EPYC).", "r²SCAN single point (6 atoms, 300 k-points, spin-polarised, light settings): 64 s on 16 vCPUs (AMD EPYC).", "r²SCAN single point with band energies (12 atoms, 400 k-points, bands at 205 k-points, spin-polarised): 32 s on 16 vCPUs (AMD EPYC).", "Together these used 67 vCPU-minutes."]}}